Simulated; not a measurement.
{"formula": "Mg8PtIn5", "space_group": "I-4m2", "property": "electric field gradients and quadrupole couplings", "method": {"name": "r²SCAN", "program": "dft", "known_error": "These runs use's own PAW data, which differ from the ground state's."}, "notes": ["The gradients are for atoms at rest. Vzz is the tensor's principal value of largest size. A coupling is the size of eQVzz/h, for the isotope's tabulated quadrupole moment Q (Stone, IAEA, INDC(NDS)-0833, 2021). A site's number counts its element's sites in the structure's order.", "Spin–orbit coupling is left out, which can move the gradients at and beside Pt and In. In our tests it moved some heavy elements' by next to nothing, and Bi's in Bi₂Se₃ by over half.", "We haven't compared a gradient at Pt with measurement, so the known error doesn't cover it."], "caution": "Some of these results are doubtful; see the notes after them.", "structure": {"cell": {"a": 9.195, "c": 7.422}, "sites": [["Mg", "8g", 0.2072, 0.2072, 0], ["Mg", "8i", 0.1694, 0, 0.6846], ["Pt", "2a", 0, 0, 0], ["In", "2c", 0, 0.5, 0.25], ["In", "8i", 0.2826, 0, 0.3144]], "relaxed_in": "r²SCAN", "starting_structure": "a calculated one from the Alexandria database"}, "values": {"sites": {"Mg1": {"Vzz_1e21_V_per_m2": -2.07, "asymmetry": 0.49, "isotope": "25Mg", "quadrupole_coupling_size_MHz": 9.94, "highest_NQR_line_MHz": 2.86}, "Mg2": {"Vzz_1e21_V_per_m2": -1.4, "asymmetry": 0.15, "isotope": "25Mg", "quadrupole_coupling_size_MHz": 6.73, "highest_NQR_line_MHz": 2.01}, "Pt": {"Vzz_1e21_V_per_m2": 6.15, "asymmetry": 0.0, "Vzz_axis": "along c"}, "In1": {"Vzz_1e21_V_per_m2": 16.7, "asymmetry": 0.0, "isotope": "115In", "quadrupole_coupling_size_MHz": 312, "highest_NQR_line_MHz": 52.0}, "In2": {"Vzz_1e21_V_per_m2": 9.37, "asymmetry": 0.17, "isotope": "115In", "quadrupole_coupling_size_MHz": 175, "highest_NQR_line_MHz": 29.1}}}, "ground_state": {"method": "r²SCAN", "program": "dft", "energy_above_hull_meV_per_atom": 64, "magnetic_order": "none"}, "notes_on_the_results": {"notes": ["At Pt, a coarser mesh of k-points changes the gradient by 9%.", "By Löwdin's projections in the DFT code, Pt's d orbitals hold 9.40 electrons, and dxy + dx²−y² − (dxz + dyz)/2 − dz² is +0.02, with z along the axis of Vzz. These counts move charge from anions to cations, so they compare only between sites with like neighbours, and to about 0.03 electron. A positive imbalance makes Vzz more positive, but uneven p orbitals, which aren't counted, often outweigh it.", "The gradient at Pt is what is left of large parts that cancel.", "At Mg1, Mg2, In1 and In2, a coarser mesh of k-points may change the gradient by up to a quarter, or by 0.04 × 10²¹ V/m² where it is small."]}, "run_times": {"this_property": ["r²SCAN single point with electric field gradients (14 atoms, 9×9×9 k-mesh): 80 s on 4 vCPUs (Intel Xeon).", "r²SCAN single point with electric field gradients on a coarser k-mesh as a check (14 atoms, 7×7×7 k-mesh): 66 s on 4 vCPUs (Intel Xeon).", "r²SCAN single point (14 atoms, 7×7×7 k-mesh): 28 s on 4 vCPUs (AMD EPYC).", "Together these used 12 vCPU-minutes."]}}